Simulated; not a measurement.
{"formula": "C6H10N4O8S2Zn", "space_group": "P-1", "property": "dielectric response", "method": {"name": "r²SCAN perturbation theory for the field, and r²SCAN+rVV10 finite displacements for the vibrations, at 0 K", "program": "dft"}, "notes": ["Harmonic stretches of bonds to H lie several per cent above the real ones.", "Any group that turns in the real crystal, and would add to the static permittivity, is held here in one orientation.", "The indices and the reflectance, at normal incidence, hold well below the gap and above the vibrations, and the polarisability is by Clausius and Mossotti's relation. A single permittivity is a mean over directions, and the single index and the reflectance follow from the mean electronic permittivity. The principal indices are listed lowest first, and the birefringence is their spread.", "Tensors have x along a and y in the plane of a and b, and a Born tensor is that of the atom at its site's listed position, with a row for each direction of the field. An element's sites are numbered in the structure's order.", "The listed frequencies are harmonic, at Γ and transverse, with each degenerate set given once. Stability away from Γ wasn't calculated.", "The remaining notes are on the crystal's structure and ground state.", "The gap in r²SCAN+rVV10 is typically 20 to 30% too narrow, by our tests."], "structure": {"cell": {"a": 7.04, "b": 7.286, "c": 7.344, "alpha": 61.26, "beta": 67.01, "gamma": 71.6}, "sites": [["Zn", "1a", 0, 0, 0], ["C", "2i", 0.1872, 0.8226, 0.6466], ["C", "2i", 0.2852, 0.8785, 0.4246], ["C", "2i", 0.3196, 0.085, 0.341], ["O", "2i", 0.0502, 0.3111, 0.8734], ["O", "2i", 0.194, 0.5762, 0.4044], ["O", "2i", 0.2922, 0.8866, 0.0702], ["O", "2i", 0.444, 0.3674, 0.7607], ["N", "2i", 0.1631, 0.9837, 0.6958], ["N", "2i", 0.2461, 0.1402, 0.5082], ["H", "2i", -0.0037, 0.3979, 0.7488], ["H", "2i", 0.1323, 0.6773, 0.7713], ["H", "2i", 0.198, 0.3256, 0.827], ["H", "2i", 0.2405, 0.2861, 0.4995], ["H", "2i", 0.3901, 0.1909, 0.1781], ["S", "2i", 0.338, 0.7318, 0.2756]], "relaxed_in": "r²SCAN+rVV10", "starting_structure": "a measured one from the Crystallography Open Database"}, "values": {"static_permittivity": 4.62, "electronic_permittivity": 2.65, "ionic_permittivity": 1.97, "refractive_index": 1.63, "principal_refractive_indices": [1.542, 1.633, 1.701], "birefringence": 0.158, "reflectance_below_the_gap": 0.057, "electronic_polarisability_Å3_per_formula_unit": 25.4, "static_permittivity_tensor": [[4.71, 0.19, 0.12], [0.19, 4.34, -0.25], [0.12, -0.25, 4.82]], "electronic_permittivity_tensor": [[2.44, 0.13, -0.04], [0.13, 2.77, 0.13], [-0.04, 0.13, 2.73]], "born_charges_e": [{"site": "Zn", "mean": 2.45, "tensor": [[2.39, -0.03, 0.12], [-0.13, 2.07, 0.41], [0.4, 0.03, 2.9]]}, {"site": "C1", "mean": 0.21, "tensor": [[-0.01, -0.04, -0.01], [0.01, 0.18, 0.17], [-0.01, 0.23, 0.46]]}, {"site": "C2", "mean": -0.57, "tensor": [[-0.43, -0.1, 0.01], [-0.16, -0.68, -0.08], [-0.01, -0.09, -0.6]]}, {"site": "C3", "mean": 0.17, "tensor": [[0.09, 0.21, 0.03], [0.19, 0.58, 0.05], [0.02, 0.02, -0.14]]}, {"site": "O1", "mean": -1.15, "tensor": [[-1.38, -0.13, 0.03], [-0.09, -1.1, 0.06], [0.02, 0.1, -0.97]]}, {"site": "O2", "mean": -1.55, "tensor": [[-1.64, -0.57, 0.36], [-0.62, -1.81, 0.61], [0.3, 0.31, -1.2]]}, {"site": "O3", "mean": -1.52, "tensor": [[-1.48, 0.29, -0.57], [0.18, -1.02, 0.12], [-0.54, 0.24, -2.07]]}, {"site": "O4", "mean": -1.49, "tensor": [[-2.01, 0.57, 0.18], [0.56, -1.41, -0.15], [0.26, -0.18, -1.04]]}, {"site": "N1", "mean": -0.61, "tensor": [[-0.34, 0.03, -0.1], [0.06, -0.58, -0.59], [-0.03, -0.46, -0.9]]}, {"site": "N2", "mean": -0.48, "tensor": [[-0.29, -0.29, -0.05], [-0.32, -1.17, -0.01], [-0.06, -0.09, 0.02]]}, {"site": "H1", "mean": 0.56, "tensor": [[0.75, 0.06, 0.2], [0.07, 0.48, -0.05], [0.15, -0.02, 0.46]]}, {"site": "H2", "mean": 0.21, "tensor": [[0.19, -0.02, -0.01], [-0.03, 0.24, 0.01], [0, -0.01, 0.21]]}, {"site": "H3", "mean": 0.7, "tensor": [[1.3, -0.01, -0.21], [-0.09, 0.41, 0], [-0.2, -0.03, 0.4]]}, {"site": "H4", "mean": 0.67, "tensor": [[0.46, 0.25, -0.05], [0.17, 1.26, -0.27], [-0.02, -0.18, 0.28]]}, {"site": "H5", "mean": 0.24, "tensor": [[0.24, -0.05, -0.05], [-0.04, 0.14, 0.05], [-0.04, 0.05, 0.34]]}, {"site": "S", "mean": 3.38, "tensor": [[3.38, -0.2, 0.16], [0.17, 3.45, -0.13], [-0.03, 0.09, 3.29]]}], "infrared_active_frequencies_cm-1": [95, 110, 131, 135, 139, 175, 189, 203, 209, 231, 249, 360, 376, 389, 402, 515, 552, 570, 639, 655, 661, 712, 785, 860, 871, 913, 975, 981, 1049, 1072, 1147, 1173, 1217, 1222, 1326, 1376, 1418, 1516, 1565, 1606, 3254, 3279, 3349, 3378, 3624], "permittivity_that_each_adds": [0.27, 0.04, 0.06, 0.23, 0.1, 0.05, 0.13, 0.16, 0.04, 0.14, 0.01, 0.04, 0.02, 0.02, 0.02, 0.13, 0.02, 0.01, 0.01, 0.06, 0.03, 0.09, 0.02, 0.02, 0.01, 0.0, 0.01, 0.01, 0.02, 0.03, 0.07, 0.01, 0.03, 0.03, 0.0, 0.0, 0.0, 0.0, 0.0, 0.0, 0.0, 0.0, 0.02, 0.02, 0.01], "other_optical_frequencies_cm-1": [80, 109, 113, 128, 136, 146, 180, 196, 201, 210, 234, 327, 373, 386, 399, 513, 558, 573, 639, 647, 667, 720, 782, 855, 869, 904, 976, 982, 1054, 1071, 1153, 1199, 1213, 1220, 1324, 1376, 1418, 1512, 1560, 1595, 3254, 3280, 3352, 3380, 3632], "highest_polar_longitudinal_frequency_cm-1": 3638}, "ground_state": {"method": "r²SCAN+rVV10", "program": "dft", "energy_above_hull_meV_per_atom": 205, "magnetic_order": "none"}, "notes_on_the_results": {"notes": ["Of the 1.97 that the ions add to the mean permittivity, 0.27 comes from the vibration at 95 cm⁻¹ (kinetic energy 37% O, 19% C, 17% N and 15% Zn) and 0.23 from that at 135 cm⁻¹ (36% O, 31% Zn and 15% C). The polar vibrations' mean frequency, weighted by what each adds and taken over inverse squares, is 169 cm⁻¹.", "The lowest optical vibration's kinetic energy is 36% O, 26% C, 20% S and 15% N, and the highest one's 94% H.", "The structure's symmetry forbids piezoelectricity."], "on_the_method": {"known_error": "In our tests against measurements, in r²SCAN, electronic permittivities of main-group and closed-shell compounds were typically 4% too high (65 crystals), and static ones under 20 were 4% off (85, mostly measured at room temperature), but no tested crystal was molecular or hydrogen-bonded."}}, "run_times": {"this_property": ["r²SCAN+rVV10 finite-difference Γ-point phonons with their ground state (31 atoms, 36 k-points): 6.3 min on 16 vCPUs (Intel Xeon).", "r²SCAN DFPT permittivity and Born charges with their ground state (31 atoms, 36 k-points, further k-points of its own for the field's response): 10 s on 16 vCPUs (AMD EPYC).", "Together these used 1.7 vCPU-hours."]}}